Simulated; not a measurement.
{"material": "amorphous SiO₂/largely crystalline HfO₂ with an oxide layer of 75% Y and 25% Sr", "family": "dipole layers between amorphous silica and largely crystalline hafnia", "design": {"dopant": "Sr", "codopant": "Y", "share": 75}, "added_cations_1e14_per_cm2": {"Sr": 1.81, "Y": 5.44}, "method": "Learned potentials made this structure. NEP89 quenched the two films, and PET-MAD relaxed them, and then, with every mass set to 25 u, melted the middle of the stack at 5000 K, held it at 3200 K for 4.5 ps, cooled it to 1400 K in 9 ps and then to 100 K, and relaxed it. r²SCAN at 500 eV (PAW, Γ point, dipole correction) then relaxed it for up to 12 steps, towards 0.12 eV/Å. Atoms tagged 0 stayed where the potentials put them, and those tagged 2 moved as one body. The undoped stacks' and crystalline oxides' values were calculated beforehand in the DFT code, with the same PAW files. A threshold shift is the vacuum step of a blank, which is the same stack with a layer of HfO₂, less this stack's.", "check_against_measurements": "This method missed its check: for six elements, differences between mean shifts were 0.32 V off, where 0.25 was allowed and predicting no change gives 0.44. That supports a large change's direction, and not its size. The other quantities are unchecked. Measured with Sr alone, in other stacks: the most negative of five caps of unknown dose (Kirsch et al., Applied Physics Letters, 2008), whose shifts were 0.25 to 0.6 V in size (Sivasubramani et al., VLSI Symposium 2007). Measured with Y alone, in other stacks: −0.14 V for 0.1 nm of its oxide, and −0.22 V for 0.7 nm (Zheng et al., IEEE Transactions on Electron Devices, 2022).", "limits": "There is no silicon channel, gate metal or fixed charge, and the layer was put at the interface by hand. The potentials have no explicit long-range electrostatics. PET-MAD's energies favour large dipoles more than r²SCAN's do, so it probably exaggerates differences between layers. The slab's free faces can set its gap. The melt's height is fixed by an assumed volume for each oxide, which the added thickness mostly repeats.", "note": "This is one small glass. Its step scatters from glass to glass by 0.6 to 1.2 V, depending on the layer, so only the mean of many is a prediction. A state's shares are as the DFT code divides it among the atoms, and another division would give other shares.", "zero_of_the_shifts": "The blank only adds HfO₂ to HfO₂, which should shift nothing, yet its vacuum step lies 0.26 ± 0.05 V from that of the stack with no layer, for an unknown cause. So the zero of these shifts is unsure by about that much, and those from the blank were mostly more negative than the measured ones.", "threshold_shift_of_all_cells_V": {"mean": -0.587, "standard_error": 0.08, "cells": 128, "mean_from_the_stack_with_no_layer": -0.322}, "r2SCAN": {"vacuum_step_hafnia_less_silica_eV": -1.78, "slab_gap_eV": 3.858, "highest_filled_state_shares": {"Si": 0.01, "O": 0.96, "Hf": 0.02, "Y": 0.01, "Sr": 0.0}, "lowest_empty_state_shares": {"Si": 0.0, "O": 0.4, "Hf": 0.6, "Y": 0.0, "Sr": 0.0}, "threshold_shift_V": -0.086, "largest_force_left_eV_per_angstrom": 0.295, "dopants": {"Sr": {"effective_coordination_number": 5.11, "oxygen_bond_angstrom": 2.563, "share_of_its_oxygens_on_Si": 0.75, "share_of_its_oxygens_on_Hf": 0.25}, "Y": {"effective_coordination_number": 5.71, "oxygen_bond_angstrom": 2.287, "share_of_its_oxygens_on_Si": 0.62, "share_of_its_oxygens_on_Hf": 0.55}}, "Si_O_Si_bridges": 39, "oxygens_on_one_Si": 18, "O_O_bonds": 0}, "structure_from_the_learned_potentials": {"cell_angstrom": [10.5, 10.5, 29.0], "elements": "Si O O O O Si O Si O O O O O O O O Si O O O O Si Si O Si Si Si Si O O O O O O O O O Si O O O Si Si O O O Si O Si Si Si Si O O Si O O O O O O O Si Si O O Si Si O Si O O O O O O O Hf O O O O O O Hf Hf Hf Hf Hf Hf Hf O O Hf Hf Hf Hf Hf Hf Hf Hf Hf Hf O O O O O Hf O O O Hf O O Hf O O O O O O O O O O O O O Hf O O Hf O O O O O Hf O O O O O Y O O O Y Sr Y O Y Y O O O O O Y Sr O O", "tags": "0000011001100101111111111000100010000001101111100111010010010100111111102211121211121211122221211111122122122111212211122212221222112222111221121111111111111111111", "positions_angstrom": [[9.438, 1.567, 7.291], [3.667, 6.087, 7.451], [10.252, 8.343, 5.671], [7.912, 2.169, 7.444], [0.241, 3.894, 8.572], [10.251, 7.74, 12.246], [9.445, 1.121, 13.497], [0.986, 3.529, 7.199], [6.335, 0.138, 7.206], [5.561, 6.662, 11.972], [5.315, 9.347, 13.24], [3.45, 8.221, 8.974], [4.907, 9.695, 5.314], [1.357, 1.936, 10.859], [9.073, 8.654, 8.17], [8.792, 2.471, 16.079], [9.686, 4.756, 12.402], [7.13, 1.997, 14.136], [1.359, 5.618, 10.242], [7.527, 10.344, 12.037], [1.228, 7.492, 12.884], [6.144, 7.379, 10.672], [7.006, 3.29, 13.037], [9.428, 6.381, 12.617], [10.472, 5.103, 9.617], [6.342, 1.71, 7.561], [2.511, 9.424, 8.384], [1.383, 8.343, 5.874], [3.253, 8.937, 17.914], [2.467, 2.821, 7.321], [5.47, 8.047, 7.254], [5.261, 2.635, 6.745], [6.681, 2.892, 11.529], [9.355, 0.16, 6.511], [1.267, 4.969, 6.525], [10.402, 2.577, 6.435], [9.43, 6.233, 8.911], [3.481, 10.419, 5.726], [10.253, 1.352, 8.685], [1.695, 10.196, 9.536], [5.336, 6.577, 9.471], [2.72, 5.62, 6.204], [8.531, 6.697, 15.775], [5.927, 1.909, 9.142], [5.662, 8.936, 10.661], [0.652, 4.431, 13.034], [8.519, 1.38, 14.865], [7.583, 8.795, 5.926], [6.082, 9.27, 6.39], [5.923, 9.977, 11.903], [3.037, 8.682, 16.264], [9.09, 7.674, 9.477], [2.229, 6.995, 5.44], [9.924, 0.222, 10.999], [9.071, 9.065, 6.582], [2.196, 9.582, 5.155], [8.495, 3.939, 13.14], [1.453, 8.596, 7.48], [3.56, 4.339, 5.538], [4.163, 3.221, 10.794], [3.37, 10.364, 7.366], [7.703, 7.497, 10.297], [4.518, 7.212, 8.263], [3.714, 2.834, 6.224], [6.044, 4.3, 13.862], [9.582, 4.433, 10.827], [9.106, 10.472, 12.362], [5.422, 2.254, 10.662], [10.206, 8.038, 10.632], [0.565, 0.857, 10.016], [5.132, 0.842, 11.474], [3.457, 1.497, 5.295], [0.251, 9.843, 21.818], [3.755, 2.069, 22.026], [3.79, 3.625, 18.294], [0.256, 8.785, 18.231], [3.991, 1.04, 18.425], [7.254, 0.597, 23.407], [5.588, 3.363, 20.173], [7.249, 9.843, 21.82], [0.245, 0.881, 17.796], [5.72, 5.908, 19.503], [1.987, 3.455, 20.11], [5.501, 7.004, 23.838], [7.291, 4.712, 19.772], [3.753, 0.595, 23.405], [9.042, 2.155, 18.275], [7.315, 9.881, 19.646], [1.888, 7.308, 18.536], [2.002, 8.434, 22.302], [9.002, 3.187, 22.322], [9.0, 4.561, 23.791], [2.003, 1.747, 23.842], [9.097, 7.442, 18.438], [5.502, 8.434, 22.302], [0.253, 10.169, 19.698], [3.852, 3.788, 15.411], [5.483, 2.377, 18.256], [3.578, 9.996, 19.656], [3.792, 4.978, 19.718], [2.044, 2.35, 18.29], [7.251, 5.853, 23.417], [3.751, 5.854, 23.416], [5.422, 9.187, 20.088], [9.001, 7.003, 23.837], [5.5, 9.808, 23.769], [7.316, 8.479, 18.241], [2.0, 4.561, 23.791], [5.503, 3.186, 22.323], [2.005, 8.67, 20.162], [7.86, 6.109, 17.237], [2.407, 10.004, 15.605], [0.251, 5.853, 23.415], [5.296, 5.321, 16.144], [3.75, 4.594, 21.837], [0.253, 0.597, 23.406], [9.043, 0.705, 19.739], [8.628, 10.493, 15.643], [9.426, 7.915, 16.307], [0.251, 4.595, 21.836], [5.502, 4.562, 23.791], [7.252, 4.596, 21.836], [1.927, 0.76, 19.802], [0.252, 2.072, 22.027], [9.005, 9.806, 23.77], [2.001, 7.003, 23.836], [6.916, 0.96, 18.478], [3.752, 7.317, 22.021], [0.251, 7.317, 22.019], [9.002, 8.432, 22.302], [8.89, 5.95, 19.846], [8.991, 3.37, 20.143], [2.004, 3.186, 22.322], [9.003, 1.746, 23.844], [7.252, 7.316, 22.019], [7.254, 2.071, 22.028], [3.568, 2.582, 13.869], [7.342, 3.541, 18.086], [0.237, 4.77, 19.725], [5.505, 1.746, 23.844], [2.003, 9.808, 23.771], [1.957, 5.951, 20.067], [9.048, 8.681, 20.165], [3.747, 9.842, 21.817], [7.225, 4.16, 15.855], [9.622, 9.042, 13.002], [0.262, 6.156, 18.184], [2.329, 2.966, 16.387], [5.278, 6.643, 14.129], [2.906, 7.03, 11.155], [5.61, 7.022, 17.499], [4.482, 8.168, 15.764], [2.45, 3.228, 12.081], [0.112, 9.78, 16.167], [5.411, 2.594, 16.26], [3.597, 6.355, 18.208], [3.178, 5.418, 14.301], [1.843, 7.549, 16.272], [0.195, 3.37, 18.258], [1.08, 6.017, 14.602], [4.608, 0.558, 14.727], [7.218, 6.977, 14.925], [9.456, 5.489, 15.271]]}, "structure_after_r2SCAN": {"cell_angstrom": [10.5, 10.5, 29.0], "elements": "Si O O O O Si O Si O O O O O O O O Si O O O O Si Si O Si Si Si Si O O O O O O O O O Si O O O Si Si O O O Si O Si Si Si Si O O Si O O O O O O O Si Si O O Si Si O Si O O O O O O O Hf O O O O O O Hf Hf Hf Hf Hf Hf Hf O O Hf Hf Hf Hf Hf Hf Hf Hf Hf Hf O O O O O Hf O O O Hf O O Hf O O O O O O O O O O O O O Hf O O Hf O O O O O Hf O O O O O Y O O O Y Sr Y O Y Y O O O O O Y Sr O O", "tags": "0000011001100101111111111000100010000001101111100111010010010100111111102211121211121211122221211111122122122111212211122212221222112222111221121111111111111111111", "positions_angstrom": [[9.438, 1.567, 7.291], [3.667, 6.087, 7.451], [10.252, 8.343, 5.671], [7.912, 2.169, 7.444], [0.241, 3.894, 8.572], [10.07, 7.851, 12.228], [9.29, 1.239, 13.444], [0.986, 3.529, 7.199], [6.335, 0.138, 7.206], [5.415, 6.99, 11.815], [5.262, 9.56, 12.992], [3.45, 8.221, 8.974], [4.907, 9.695, 5.314], [1.359, 1.993, 10.781], [9.073, 8.654, 8.17], [8.553, 2.994, 15.662], [9.537, 4.914, 12.368], [6.869, 2.148, 13.8], [1.329, 5.505, 10.333], [7.449, 10.61, 11.799], [0.978, 7.619, 12.95], [6.119, 7.582, 10.526], [6.79, 3.526, 12.822], [9.18, 6.509, 12.39], [10.424, 5.079, 9.627], [6.342, 1.71, 7.561], [2.511, 9.424, 8.384], [1.383, 8.343, 5.874], [2.992, 9.67, 17.495], [2.467, 2.821, 7.321], [5.47, 8.047, 7.254], [5.261, 2.635, 6.745], [6.524, 3.171, 11.302], [9.355, 0.16, 6.511], [1.267, 4.969, 6.525], [10.402, 2.577, 6.435], [9.43, 6.233, 8.911], [3.481, 10.419, 5.726], [10.253, 1.352, 8.685], [1.705, 10.196, 9.546], [5.449, 6.612, 9.385], [2.72, 5.62, 6.204], [8.453, 7.216, 15.432], [5.894, 1.896, 9.106], [5.696, 9.17, 10.401], [0.467, 4.629, 13.061], [8.228, 1.73, 14.661], [7.583, 8.795, 5.926], [6.082, 9.27, 6.39], [5.869, 10.203, 11.655], [2.862, 9.295, 15.872], [9.096, 7.693, 9.466], [2.229, 6.995, 5.44], [9.958, 0.281, 11.003], [9.071, 9.065, 6.582], [2.196, 9.582, 5.155], [8.273, 4.158, 13.086], [1.453, 8.596, 7.48], [3.56, 4.339, 5.538], [4.02, 3.39, 10.473], [3.37, 10.364, 7.366], [7.703, 7.628, 10.274], [4.518, 7.212, 8.263], [3.714, 2.834, 6.224], [5.815, 4.552, 13.585], [9.522, 4.412, 10.824], [8.991, 10.612, 12.26], [5.28, 2.44, 10.502], [10.216, 8.104, 10.601], [0.586, 0.873, 9.991], [5.007, 1.074, 11.417], [3.457, 1.497, 5.295], [0.08, 10.557, 21.365], [3.585, 2.784, 21.573], [3.617, 4.295, 17.881], [0.094, 9.461, 17.782], [3.76, 1.742, 17.915], [7.084, 1.311, 22.954], [5.426, 4.06, 19.73], [7.079, 10.557, 21.367], [0.159, 1.579, 17.299], [5.585, 6.583, 19.117], [1.791, 4.133, 19.634], [5.331, 7.718, 23.385], [7.156, 5.373, 19.31], [3.583, 1.31, 22.953], [8.899, 2.8, 17.781], [7.136, 10.551, 19.205], [1.731, 7.991, 18.144], [1.832, 9.148, 21.85], [8.832, 3.902, 21.869], [8.83, 5.276, 23.339], [1.833, 2.461, 23.389], [8.941, 8.125, 18.04], [5.332, 9.148, 21.849], [0.113, 10.873, 19.227], [3.861, 4.44, 14.837], [5.304, 3.047, 17.812], [3.398, 10.728, 19.192], [3.654, 5.668, 19.287], [1.874, 3.114, 17.827], [7.081, 6.568, 22.964], [3.581, 6.568, 22.964], [5.232, 9.865, 19.628], [8.831, 7.717, 23.385], [5.33, 10.522, 23.316], [7.162, 9.137, 17.826], [1.83, 5.276, 23.338], [5.333, 3.9, 21.87], [1.83, 9.402, 19.729], [7.702, 6.759, 16.903], [2.209, 10.542, 15.1], [0.081, 6.567, 22.963], [5.189, 5.99, 15.749], [3.58, 5.308, 21.384], [0.083, 1.311, 22.953], [8.884, 1.374, 19.224], [8.32, 10.991, 15.654], [9.312, 8.467, 15.902], [0.081, 5.309, 21.383], [5.331, 5.276, 23.338], [7.082, 5.31, 21.383], [1.754, 1.504, 19.351], [0.082, 2.786, 21.574], [8.835, 10.52, 23.318], [1.83, 7.717, 23.383], [6.66, 1.609, 18.104], [3.582, 8.031, 21.568], [0.081, 8.031, 21.566], [8.832, 9.147, 21.85], [8.744, 6.637, 19.444], [8.836, 4.053, 19.699], [1.834, 3.9, 21.87], [8.833, 2.46, 23.391], [7.081, 8.031, 21.567], [7.084, 2.786, 21.575], [3.342, 3.076, 13.502], [7.19, 4.178, 17.638], [0.058, 5.454, 19.281], [5.335, 2.46, 23.392], [1.833, 10.523, 23.318], [1.791, 6.623, 19.652], [8.899, 9.382, 19.729], [3.577, 10.556, 21.365], [7.119, 4.826, 15.438], [9.363, 9.16, 12.927], [0.113, 6.824, 17.755], [2.088, 4.273, 15.886], [5.146, 7.4, 13.868], [2.703, 7.17, 11.321], [5.495, 7.693, 17.163], [4.369, 8.877, 15.481], [2.238, 3.637, 11.67], [-0.072, 10.348, 15.685], [5.239, 3.197, 15.851], [3.484, 7.096, 17.862], [3.181, 6.038, 13.749], [1.767, 8.083, 15.935], [0.005, 4.064, 17.783], [1.054, 6.056, 14.741], [4.436, 1.059, 14.204], [7.197, 7.343, 14.479], [9.334, 5.921, 15.095]]}, "run_times": ["melt and quench of 2 cells with the learned potential PET-MAD, 64 runs (163 atoms): 2,223 to 6,086 s each on 4 vCPUs (AMD EPYC, Intel Xeon).", "r²SCAN relaxation, 128 runs (163 atoms): 107 to 1,267 s each on 16 vCPUs (AMD EPYC, Intel Xeon).", "HSE06 single point, 4 runs (163 atoms): 440 to 743 s each on 16 vCPUs (AMD EPYC)."]}